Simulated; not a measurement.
{"step": "Hf(N(CH3)2)2(NH)* → Hf(N(CH3)2)(NH)* + N(CH3)2*", "face": "HfN(100)", "about": "Part of a network of reactions for the thermal atomic layer deposition of HfN on itself. The slab was cut from the crystal at rev-vdW-DF2's lattice (a = 4.529 Å), and is 6.9 Å thick, with its lowest 50% of atoms held and Hf and N outermost. In rev-vdW-DF2 it had the lowest surface energy of 6 endings with the film's own formula, of 6 low-index faces that aren't polar, each in its smallest cell. In rev-vdW-DF2's tests of this slab with Cl, CO and an adatom, a finer k-mesh than the energies' moved an energy of adsorption by up to 0.02 eV (1.1%), a wider cell (where the site was the same) by 0.01 eV (0.6%), and more held layers by 0.07 eV (3.0%), where the percentages are of those energies' mean size. Its low work function can bring the program's warning of density in the vacuum, but 7.5 Å more vacuum moved the energies of NH₃, NH₂ and Br by at most 0.001 eV (0.1% of their binding). Vibrations are taken on a rigid slab, so by the reduced mass the stretch of a bond to one of its N, other than H's, can be a quarter or more too low.", "method": "Plane-wave PAW DFT in our DFT code. rev-vdW-DF2 made the structures and vibrations, from starts that learned potentials proposed, and r²SCAN+rVV10, optB88-vdW and RPBE are single points on those structures. optB88-vdW is close kin to rev-vdW-DF2, so their agreement shows little, and RPBE has no dispersion, so it binds large fragments too weakly. A star marks what is adsorbed. Each fragment is alone in its cell on a clean face, where a film that grows is crowded and rough. Energies are electronic, with no zero-point energy unless they say so. The slab is Hf40N40, with its lowest 40 atoms held, in a cell of 1.03 nm² by 25 Å, with a dipole correction. Its k-mesh is 2×2 shifted for structures and 3×3 for energies, which are extrapolated from a Gaussian smearing of 0.2 eV. Each energy had a search for lower electronic states. rev-vdW-DF2's also tested for a magnet, and the other methods have spin only where it found one. Wavenumbers are with the slab held still, so by the reduced mass the stretch of a bond to one of its atoms is too low, by up to about half where that atom is much the lighter. Reactants and products are each at their lowest found, and apart, from runs that aren't among those timed here. Atoms count as bonded within 1.22 times the sum of their covalent radii plus 0.1 Å, and hollows of different stacking aren't told apart.", "search": "The learned potential PET-MAD began 18 scans and 40 guesses with the bonds half made, and refined the lowest, which it also tried at 24 other places. Another learned potential climbed from 32 copies of the lowest tops. DFT tried 3 of the lowest paths, and a lower one may exist. Moves between sites and conformers are taken to be faster than the step. One calculator jumped between all these structures, which is the likely cause of any warning on its trajectory's energy.", "known_errors": ["Against 15 barriers of small molecules on Ru, Rh, Ir and NiAl, derived from measurements (three are those of functionals that match molecular beams, one of them RPBE), the mean absolute error was 0.41 eV (46% of the mean size) in rev-vdW-DF2, 0.50 (55%) in r²SCAN+rVV10, 0.35 (39%) in optB88-vdW and 0.16 (18%) in RPBE. On average rev-vdW-DF2 put the 7 from the gas 0.56 eV (77%) too low, the 5 splittings on the surface 0.29 eV (31%) too low and the 3 recombinations 0.28 eV (22%) too high. In rev-vdW-DF2, 29 differences between them of over 0.2 eV (0.87 on average) were 58% off, and 86% had the right sign. So rev-vdW-DF2 missed our pass mark (0.2 eV and 25%, with differences under 50% off and 85% right in sign). RPBE met it. Trends between faces are barely tested. No measured case had a halogen, a precursor or a large ligand, or was on Mo or a silicide.", "In all 26 whole reactions that were checked against tabulated enthalpies (of metal halides, carbonyls and RuO₄), all four methods put the way from the gaseous precursor to the film too far uphill, by a mean 1.6 to 1.9 eV a molecule (47% to 57% of the mean size). Their spread doesn't show this error, and how it's shared among the steps is unknown.", "A random 162 steps were searched again on PET-MAD alone, about three times as hard and from another seed. In rev-vdW-DF2 its top was over 0.1 eV lower (about 14% of a typical barrier) in 24, and that much higher in 11. Only 10 of the lower ones were converged saddles that lead to the products, and those were at most 0.5 eV lower.", "As a test of the program alone, VASP made r²SCAN+rVV10 single points on the same structures for 1099 steps of smaller fragments without spin. Its barriers differed from our DFT code's by a mean 0.004 eV (0.6% of their mean size), and by at most 0.03."], "outcome": "The top is a saddle that was converged on DFT's forces, with a negative curvature along its mode. DFT relaxations from its two sides gave the structures before and after it. Those could stop at 0.05 eV/Å, so either may be a shelf and no true minimum.", "top_above_the_reactants_eV": {"rev-vdW-DF2": 1.45, "r²SCAN+rVV10": 1.56, "optB88-vdW": 1.45, "RPBE": 1.46, "range": "0.11 eV, 7% of their mean size (0.11 eV without RPBE)"}, "reaction_energy_eV": {"rev-vdW-DF2": 0.52, "r²SCAN+rVV10": 0.54, "optB88-vdW": 0.46, "RPBE": 0.12, "range": "0.42 eV, 102% of their mean size (0.08 eV without RPBE)", "signs": "agree"}, "rates": {"about": "By transition-state theory, at kT/h over the highest in free energy of the top and the two sides, with no tunnelling, diffusion or count of equivalent paths. Where two fragments meet, a constant is per site, and is to be multiplied by both coverages. The adsorbate's atoms vibrate harmonically on a rigid slab, with imaginary modes and those under 50 cm⁻¹ raised to that, which understates the entropy of what is loosely bound.", "°C": [200, 300, 400], "forward": {"rev-vdW-DF2_zero_point_change_to_the_top_eV": -0.07, "rev-vdW-DF2_prefactor_over_the_top_at_300_°C_per_s": "1.2e+13", "log10_rate_constant_per_s": {"rev-vdW-DF2": [-1.6, 1.0, 2.8], "r²SCAN+rVV10": [-2.8, 0.0, 2.0], "optB88-vdW": [-1.6, 1.0, 2.8], "RPBE": [-1.7, 0.9, 2.7], "range": [1.2, 1.0, 0.8], "range_without_RPBE": [1.2, 1.0, 0.8]}}, "backward": {"rev-vdW-DF2_zero_point_change_to_the_top_eV": -0.02, "rev-vdW-DF2_prefactor_over_the_top_at_300_°C_per_s": "1.8e+11", "log10_rate_constant_per_s": {"rev-vdW-DF2": [1.5, 3.2, 4.4], "r²SCAN+rVV10": [0.6, 2.5, 3.8], "optB88-vdW": [0.9, 2.7, 4.0], "RPBE": [-2.7, -0.3, 1.4], "range": [4.2, 3.5, 3.0], "range_without_RPBE": [0.9, 0.7, 0.6]}}}, "in_rev-vdW-DF2": {"apart": {"Hf(N(CH3)2)2(NH)*": "Hf to 4 Hf and 1 N; N to 1 Hf (×3)", "Hf(N(CH3)2)(NH)*": "Hf to 4 Hf and 1 N; N to 1 Hf (×2)", "N(CH3)2*": "N to 1 Hf"}, "along_the_path": {"before": {"eV_against_the_top_on_the_structures_mesh": -1.46, "parting_Hf1–N6_Å": 2.25, "bonded": "Hf to 4 Hf and 1 N; N to 1 Hf (×3)"}, "top": {"eV_against_the_top_on_the_structures_mesh": 0.0, "parting_Hf1–N6_Å": 3.47, "bonded": "Hf to 4 Hf and 1 N; N to 2 Hf; N to 1 Hf (×2)"}, "after": {"eV_against_the_top_on_the_structures_mesh": -0.12, "parting_Hf1–N6_Å": 4.01, "bonded": "Hf to 4 Hf and 1 N; N to 2 Hf; N to 1 Hf (×2)"}}, "at_the_top": {"bonds_to_the_slab_Å": {"Hf1–N(s)": [2.13], "Hf1–Hf(s)": [3.14, 3.14, 3.2, 3.27], "N6–Hf(s)": [2.35, 2.72], "N15–Hf(s)": [2.34], "N20–Hf(s)": [2.15]}, "own_bonds_Å": {"C2–N6": 1.46, "N6–C7": 1.44, "C7–H8": 1.16, "Hf1–N15": 2.17, "C11–N15": 1.47, "N15–C16": 1.47, "Hf1–N20": 1.98}, "bader_charge_e": -0.92, "bader_charges_e": {"Hf1": 1.68, "C2": 0.32, "N6": -1.15, "C7": 0.32, "C11": 0.3, "N15": -1.21, "C16": 0.28, "N20": -1.45}, "work_function_eV": {"clean": 2.87, "with_it": 2.66}, "d_band_centre_of_the_bonded_atoms_when_clean_eV": 1.44, "moment_of_the_cell_μB": 0.4, "largest_move_of_a_slab_atom_Å": 0.25, "wavenumbers_cm-1": "79i 53 74 91 104 117 133 141 163 178 197 228 246 247 270 275 283 300 330 348 383 388 483 483 535 612 894 896 1010 1022 1060 1064 1096 1097 1113 1122 1168 1202 1332 1367 1368 1388 1392 1406 1422 1424 1428 1433 1436 1446 2268 2787 2819 2824 2849 2856 2882 2888 2930 2959 2967 3024 3394", "structure_Å": "Hf1 0.00 0.00 2.17; C2 -3.66 1.94 2.84; H3 -2.76 2.28 3.39; H4 -4.45 1.74 3.59; H5 -4.00 2.78 2.21; N6 -3.39 0.76 2.02; C7 -3.05 -0.31 2.91; H8 -2.03 -0.16 3.46; H9 -3.76 -0.42 3.76; H10 -2.95 -1.27 2.39; C11 3.06 -0.22 2.96; H12 4.02 -0.76 2.80; H13 3.14 0.79 2.53; H14 2.91 -0.13 4.05; N15 1.95 -0.95 2.32; C16 1.87 -2.29 2.92; H17 0.98 -2.83 2.56; H18 2.77 -2.89 2.66; H19 1.83 -2.23 4.03; N20 0.64 1.88 2.21; H21 0.93 2.47 3.00; Hf(s) 0.93 2.17 0.11; Hf(s) 2.02 -0.96 -0.02; Hf(s) -2.19 1.09 0.01; Hf(s) -1.11 -2.00 -0.07; N(s) -0.04 0.09 0.05; Hf(s) -5.05 0.11 -0.04"}}, "run_times": ["a search for a fragment's poses with the learned potential PET-MAD (101 atoms): 556 s on 16 vCPUs (AMD EPYC).", "a search for a step's saddles with the learned potential PET-MAD (101 atoms): 2,917 s on 16 vCPUs (Intel Xeon).", "rev-vdW-DF2 search for a saddle and its ends in our DFT code, with the learned potential PET-MAD choosing the steps (101 atoms): 4,228 s on 16 vCPUs (Intel Xeon).", "rev-vdW-DF2 relaxation of a slab in our DFT code (80 atoms): 41 s on 16 vCPUs (AMD EPYC).", "rev-vdW-DF2 single point on a slab in our DFT code, with a search for lower electronic states, 2 runs (80 atoms): 50 to 641 s each on 16 vCPUs (AMD EPYC, Intel Xeon).", "r²SCAN+rVV10 single point on a slab in our DFT code, with a search for lower electronic states (80 atoms): 185 s on 16 vCPUs (AMD EPYC).", "optB88-vdW single point on a slab in our DFT code, with a search for lower electronic states (80 atoms): 68 s on 16 vCPUs (AMD EPYC).", "RPBE single point on a slab in our DFT code, with a search for lower electronic states (80 atoms): 60 s on 16 vCPUs (AMD EPYC).", "searches for saddles and their ends with a learned potential, and not DFT (101 atoms): 28 s on one shared H100.", "rev-vdW-DF2 single point on a slab in our DFT code, with a search for lower electronic states (101 atoms): 735 s on 32 vCPUs (AMD EPYC).", "r²SCAN+rVV10 single point on a slab in our DFT code, with a search for lower electronic states (101 atoms): 688 s on 32 vCPUs (AMD EPYC).", "optB88-vdW single point on a slab in our DFT code, with a search for lower electronic states (101 atoms): 955 s on 32 vCPUs (AMD EPYC).", "RPBE single point on a slab in our DFT code, with a search for lower electronic states (101 atoms): 357 s on 32 vCPUs (AMD EPYC).", "rev-vdW-DF2 force constants of an adsorbate by finite differences in our DFT code, 4 runs (101 atoms): 1,059 to 4,114 s each on 16 vCPUs (AMD EPYC, Intel Xeon)."]}